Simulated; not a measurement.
{"formula": "Tl2CrZr2Se6", "space_group": "C2/m", "property": "magnetic ordering temperature, exchange couplings and magnons", "method": {"name": "r²SCAN+rVV10 fit to collinear orders' energies, with a classical Monte Carlo", "program": "The DFT code and UppASD 6.0.2", "known_error": "On insulators in our tests, it came within a quarter of the measured ordering temperature for 8 of 17, and was mostly too high."}, "notes": ["The couplings are from the energies of collinear orders, with the relaxed crystal held. 10 runs were made, in cells of up to 22 atoms. The k-meshes have 30 to 45 points.", "The Curie–Weiss temperature is much rougher than an ordering temperature, and can have the wrong sign where couplings compete.", "With the same couplings, quantum spins S would have mean-field and Curie–Weiss temperatures (S + 1)/S times as large as these classical ones.", "For Cr, Mn, Fe and Ni, r²SCAN's couplings are about 1.2 to 2.2 times too strong (judging by Alaei et al., arXiv:2504.15764). Classical spins order too low, which partly hides that in the temperature.", "The values leave out spin–orbit coupling.", "The remaining notes are on the crystal's structure and ground state.", "r²SCAN+rVV10 can choose the wrong magnetic order, or give one to a crystal that really has none."], "caution": "Some of these results are doubtful; see the notes after them.", "values": {"neel_temperature_K": null}, "structure": {"cell": {"a": 6.609, "b": 11.465, "c": 8.077, "beta": 105.85}, "sites": [["Tl", "4g", 0, 0.1669, 0], ["Cr", "2c", 0, 0, 0.5], ["Zr", "4h", 0, 0.3283, 0.5], ["Se", "4i", 0.2603, 0, 0.311], ["Se", "8j", 0.2384, 0.1633, 0.7006]], "relaxed_in": "r²SCAN+rVV10", "starting_structure": "a calculated one from the Alexandria database"}, "ground_state": {"method": "r²SCAN+rVV10", "program": "dft", "energy_above_hull_meV_per_atom": 26, "magnetic_order": "antiferromagnetic"}, "notes_on_the_results": {"notes": ["The fit is too poor for any of the figures below to be given as a value. Such a misfit comes from couplings of more than two spins, from orbitals that are filled differently in different orders, or from longer couplings than could be fitted.", "They are fitted to E = −Σ J e·e over pairs of unit vectors, so a positive J favours parallel spins. There are 4 couplings, out to 8.9 Å, which take in those of longer bonds. Of the couplings, 3 are too small to tell from none, and taken as none. The fit misses the energies by 1.9 meV per spin, where those energies span 6.1 meV per spin. The spins are Cr 4.0 μB, by the orders' net moments.", "The chief couplings in meV, each with the first atom's number of such neighbours: Cr–Cr +1.68 (2 at 6.61 Å).", "All of one atom's couplings add up to: Cr +3.36 meV.", "In the model this order is stable against every small turn, so no spiral, canting or other order lies lower.", "In a classical Monte Carlo (UppASD) it orders at 0.27 K, against 13 K in mean field. Its couplings of over a twentieth of the strongest join the spins only into chains. The Monte Carlo's figure then rests on what little holds the order together, and on the shape of the sample that was simulated, so it isn't given as a value. Whether and where the real crystal orders would also depend on quantum fluctuations and on the anisotropy, which is left out. The Curie–Weiss temperature is +13 K for these classical spins.", "Magnons, by UppASD's linear spin-wave theory without anisotropy: their band is 3.4 meV wide, and a softer mode lies below the long waves, so no speed is given for them.", "The remaining notes are on the crystal's structure and ground state.", "The ground state's band edges weren't searched for again with spin–orbit coupling, so its gap with that may be too wide.", "Calculated moments can open a gap as narrow as this crystal's in one that is really a metal, as r²SCAN's do in TaSe₂, though a real gap may also be wider."]}, "run_times": {"this_property": ["r²SCAN+rVV10 single point, 10 runs (22 atoms, spin-polarised): from 20 s (30 k-points) to 43 s (36 k-points) on 16 vCPUs (Intel Xeon), summing to 4.5 min.", "UppASD, classical Heisenberg Monte Carlo temperature scan with the model's ground state and spin waves (2 spins and 2 couplings per cell, supercells of some thousands of spins): 23 s on 16 vCPUs (Intel Xeon).", "Together these used 78 vCPU-minutes."]}}